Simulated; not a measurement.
{"formula": "Na2Pb3Cl8", "space_group": "C2/m", "property": "refractive index and optical absorption", "method": {"name": "r²SCAN with spin–orbit coupling, by independent particles, with the shift that would give HSE06's gap without the coupling, and without excitons, local fields or phonons", "program": "dft", "known_error": "In our tests it missed 15 measured gaps of compounds of Tl, Pb or Bi by 0.4 eV on average, mostly too low, and eight refractive indices were 4% too high."}, "notes": ["Each transition is smeared by 0.1 eV, which limits how well an onset is placed.", "In our tests on five halides of Tl or Pb, HSE06's gap with the coupling was 0.4 to 1.0 eV narrower than the measured one.", "The remaining notes are on the crystal's structure and ground state.", "Without spin–orbit coupling, the gap in r²SCAN+rVV10 of a halide of Tl or Pb is typically about 10% too narrow.", "With spin–orbit coupling a gap in r²SCAN+rVV10 is usually too narrow, so it needn't be nearer the real one than the gap without."], "caution": "The crystal's structure or ground state is in some doubt; see the notes after the results.", "values": {"refractive_index_at_long_wavelengths": 1.93, "electronic_permittivity": 3.73, "refractive_index_at_589_nm": 2.0, "refractive_index_at_589_nm_by_polarisation": {"at 4° from a": 1.99, "along b": 2.01, "nearly perpendicular to the ab plane": 2.01}, "birefringence_at_long_wavelengths": 0.018, "birefringence_at_589_nm": 0.021, "abbe_number": 18, "onset_of_direct_absorption_at_1_per_μm_eV": 3.9, "onset_above_band_gap_eV": 0.06, "onset_of_direct_absorption_at_10_per_μm_eV": 4.28, "direct_absorption_at_589_nm_per_μm": 0, "efficiency_of_an_ideal_solar_cell_0.5_μm_thick_by_direct_absorption_percent": 0.1}, "structure": {"cell": {"a": 12.776, "b": 8.362, "c": 7.131, "beta": 91.79}, "sites": [["Na", "4i", 0.2843, 0, 0.9933], ["Pb", "2a", 0, 0, 0], ["Pb", "4h", 0, 0.2524, 0.5], ["Cl", "4i", 0.1357, 0, 0.3271], ["Cl", "4i", 0.3875, 0, 0.664], ["Cl", "8j", 0.136, 0.231, 0.8343]], "relaxed_in": "r²SCAN+rVV10", "starting_structure": "a calculated one from the Alexandria database"}, "ground_state": {"method": "r²SCAN+rVV10", "program": "dft", "energy_above_hull_meV_per_atom": 86, "magnetic_order": "none"}, "notes_on_the_results": {"notes": ["Every transition is moved up by 0.52 eV, which without the coupling would make the least direct gap 4.38 eV, as in HSE06. The coupling narrows r²SCAN's least direct gap by 0.54 eV, to 3.33 eV, which the shift makes 3.84 eV. It narrows r²SCAN's band gap by 0.54 eV, and the same change turns the 4.38 eV in HSE06 into 3.84 eV.", "Some polarisation reaches 1 per μm at 3.85 eV, and at 3.97 eV all of them do, a spread of 0.12 eV. The first polarisation lies at 9° from a and the last along b, 90° apart.", "Up to 11 eV, the mean ε₂, smoothed by 0.1 eV, has peaks of 4.1 at 4.6 eV, 6.5 at 5.9 eV and 5.0 at 7.0 eV.", "Without the coupling, by the same functional and shift, absorption would reach 1 per μm at 4.50 eV, which is 0.12 eV above its band gap of 4.38 eV; the spread between polarisations would be 0.39 eV; the index at 589 nm would be 1.95; the Abbe number would be 22.6; a film's efficiency would be 0.0%.", "The remaining notes are on the crystal's structure and ground state.", "The crystal's relaxation moved far from the starting structure."]}, "run_times": {"this_property": ["r²SCAN single point (13 atoms, 30 k-points): 13 s on 4 vCPUs (Intel Xeon).", "r²SCAN single point (13 atoms, 135 k-points): 10 s on 16 vCPUs (Intel Xeon).", "r²SCAN single point with band energies (13 atoms, 30 k-points, bands at 66 k-points): 8 s on 16 vCPUs (Intel Xeon).", "r²SCAN single point with band energies (13 atoms, 30 k-points, bands at 5 k-points): 16 s on 4 vCPUs (Intel Xeon).", "HSE06 single point with band energies (13 atoms, 18 k-points, bands at 5 k-points): 24 s on 16 vCPUs (Intel Xeon).", "r²SCAN+SOC single point with band energies (13 atoms, 30 k-points, with a search for the band edges over many further k-points): 28 s on 16 vCPUs (Intel Xeon).", "r²SCAN+SOC single point with independent-particle optics (13 atoms, 36 k-points, 972-point k-mesh for the optics, 252 bands): 12 min on 16 vCPUs (Intel Xeon).", "r²SCAN single point with independent-particle optics (13 atoms, 36 k-points, 972-point k-mesh for the optics, 126 bands): 68 s on 16 vCPUs (Intel Xeon).", "r²SCAN single point with independent-particle optics (13 atoms, 48 k-points, 12-point k-mesh for the optics, 126 bands, k·p interpolation between the k-points): 82 s on 4 vCPUs (Intel Xeon).", "Together these used 3.8 vCPU-hours."]}}